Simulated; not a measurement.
{"formula": "Sr6Y2Al4O15", "space_group": "C2", "property": "surface energy and band edges", "of": {"face": "(0 0 1)", "terminations": ["half a plane of Sr, with O at 0.26 Å beneath it as cut", "half a plane of Sr, with O at 0.26 Å beneath it as cut"]}, "method": {"name": "r²SCAN on a slab", "program": "dft"}, "notes": ["Those differ slightly, which adds to the error of any difference between the runs, and can by itself fail a check.", "The cut leaves half of one plane on each side, and a face that ends in a whole plane can have very different values.", "The cut breaks 23.8 Sr–O (2.51 to 3.04 Å) and 4.0 Y–O (2.24 Å) bonds per nm², for the two new faces together.", "The slab's two sides end in the same planes, but their atoms may lie differently, so its energy and stress are their means, and any pair of numbers has one for each.", "The slab is bare and stoichiometric. A learned potential (PET-OMat) chose its cut and starting positions, from which r²SCAN relaxed it, with its middle held.", "The remaining notes are on the crystal's structure and ground state.", "The gap in r²SCAN is typically 20 to 30% too narrow, by our tests."], "caution": "Some of these results are doubtful; see the notes after them.", "values": {"mean_surface_energy_J_per_m2": null, "ionisation_energy_eV": null, "electron_affinity_eV": null}, "structure": {"cell": {"a": 17.579, "b": 5.732, "c": 7.698, "beta": 90.75}, "sites": [["Sr", "2a", 0, 0, 0], ["Sr", "2b", 0, 0.9354, 0.5], ["Sr", "4c", 0.1591, 0.5645, 0.9672], ["Sr", "4c", 0.1733, 0.5452, 0.5043], ["Y", "4c", 0.157, 0.0405, 0.2463], ["Al", "4c", 0.013, 0.5006, 0.2267], ["Al", "4c", 0.1907, 0.0522, 0.7561], ["O", "2a", 0, 0.5041, 0], ["O", "4c", 0.0432, 0.216, 0.272], ["O", "4c", 0.0706, 0.6139, 0.6918], ["O", "4c", 0.0883, 0.7041, 0.2589], ["O", "4c", 0.1371, 0.0327, 0.9482], ["O", "4c", 0.1591, 0.0401, 0.5372], ["O", "4c", 0.2399, 0.3199, 0.7668], ["O", "4c", 0.2394, 0.3292, 0.227]], "relaxed_in": "r²SCAN", "starting_structure": "a calculated one from the Materials Project", "slab": {"atoms": 162, "thickness_A": 23.1, "surface_cell": {"a": 9.24, "b": 11.46, "gamma": 108.1}}}, "ground_state": {"method": "r²SCAN", "program": "dft", "energy_above_hull_meV_per_atom": 0, "magnetic_order": "none"}, "notes_on_the_results": {"notes": ["More than 3.5 Å below the face, neighbouring atoms move 0.6 Å against each other as the slab relaxes, so it may no longer be a piece of this crystal. So its figures are unreliable, and none is given as a value."], "on_the_method": {"known_error": "None applies, since it gives no value."}}, "run_times": {"this_property": ["The learned potential PET-OMat, first guess at the structure, which DFT may not use (27 atoms): 13 s on 4 vCPUs (AMD EPYC).", "The learned potential PET-OMat, screening and relaxations of candidate slabs, 3 runs (at most 128 atoms): from 3.6 min (1 face) to 12 min (15 faces) on 16 vCPUs, summing to 21 min.", "r²SCAN single point, 28 runs: from 15 s (54 atoms, 6 k-points, cell with vacuum) to 11 min (162 atoms, 25 k-points, cell with vacuum) on 16 vCPUs (AMD EPYC), summing to 45 min.", "r²SCAN single point, 2 runs (27 atoms): 36 s (36 k-points) and 44 s (48 k-points) on 4 vCPUs (AMD EPYC).", "r²SCAN single point (81 atoms, 80 k-points, cell with vacuum): 19 min on 16 vCPUs (AMD EPYC).", "r²SCAN relaxation in a fixed cell, 12 runs (cell with vacuum): from 34 s (54 atoms, 6 k-points, 5 steps) to 3.2 min (162 atoms, 4 k-points, 7 steps) on 16 vCPUs (AMD EPYC), summing to 22 min.", "r²SCAN single point with band energies, 6 runs (cell with vacuum): from 2.1 min (81 atoms, 12 k-points, bands at 22 k-points) to 11 min (162 atoms, 8 k-points, bands at 18 k-points) on 16 vCPUs (AMD EPYC), summing to 28 min.", "r²SCAN single point with band energies, 2 runs (27 atoms, bands at 1 k-point): 17 s (15 k-points) and 25 s (30 k-points) on 4 vCPUs (AMD EPYC).", "HSE06 single point with band energies (27 atoms, 15 k-points, bands at 3 k-points): 45 s on 16 vCPUs (AMD EPYC).", "HSE06 single point, 3 runs (54 atoms, 6 k-points, cell with vacuum): 9.9 to 12 min each on 16 vCPUs (AMD EPYC), summing to 33 min.", "HSE06 single point, 2 runs (108 atoms, cell with vacuum): 69 min (4 k-points) and 81 min (3 k-points) on 32 vCPUs (AMD EPYC).", "Together these used 125 vCPU-hours.", "These runs were for 6 cuts of its faces together."]}}